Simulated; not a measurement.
{"formula": "CuAlCl4", "space_group": "P-42c", "property": "point defect", "of": {"defect": "Cu on Al's site"}, "method": {"name": "r²SCAN supercell at one k-point, searched from several starting structures in PBEsol, corrected for its size, and set against HSE06's band edges", "program": "VASP 6.6.1, with our DFT code for the band edges and the permittivity, and pydefect 0.10.1 for the correction"}, "notes": ["Charges from 0 to −4 were calculated, in a supercell of 48 atoms whose images lie 10.9 Å apart. There, at one mean-value k-point, away from Γ, VASP relaxed 18 defect structures with PBEsol, and then, with r²SCAN, the best at each charge that the defect held. A relaxation stops, often at its first step in the second functional, once it is predicted to gain under 4 meV more in the first or 8 meV in the second, and that gain is counted. One that runs out of steps may have up to 50 meV left. The size correction (after Kumagai and Oba) uses a static permittivity of 4.1 to 5.4 by axis.", "Each charge's spin was chosen at a k-point that splits degenerate levels, and in PBEsol unless another came close there, so a higher one may be the true one. Only the nearest neighbours are listed, so longer bonds may be left out.", "The remaining notes are on the crystal's structure and ground state.", "r²SCAN puts Cu's and Ag's filled d levels too high, so such a compound's gap is typically 1 to 2 eV too narrow, and can close."], "caution": "Some of these results are doubtful; see the notes after them.", "structure": {"cell": {"a": 5.432, "c": 10.016}, "sites": [["Cu", "2e", 0, 0, 0], ["Al", "2b", 0.5, 0, 0.25], ["Cl", "8n", 0.2329, 0.2711, 0.6278]], "relaxed_in": "r²SCAN", "starting_structure": "a calculated one from the Materials Project"}, "values": {"stable_charges": null, "transition_levels": null, "formation_energy_with_fermi_level_at_valence_band_top_eV": null, "formation_energy_with_fermi_level_in_mid_gap_eV": null}, "ground_state": {"method": "r²SCAN", "program": "our DFT code", "energy_above_hull_meV_per_atom": 0, "magnetic_order": "none"}, "notes_on_the_results": {"notes": ["The band edges are HSE06's, by our DFT code, 4.5 eV apart. Aligned by the mean electrostatic potential, HSE06's valence-band top lies 1.21 eV below r²SCAN's, and its conduction-band bottom 0.23 eV above r²SCAN's, whose gap is 3.05 eV with the supercell's settings. Unless it is said below, a deep level stays put while those edges move, so its depth changes by that edge's shift.", "The defect's levels aren't settled, since at a charge of −4 the whole cell rearranged. Started from the same rearrangement, the perfect supercell gains nothing that matters in PBEsol, so the rearrangement is the defect's own, and reaches too far for this cell.", "The study goes on without counting those runs of the defect, so none of the numbers below is settled. That leaves no calculated state at a charge of −4, though one there may be stable. It may lie far lower, so any formation energy below may be far too high, and any charge beyond those that were calculated is a guess. As the Fermi level rises through the gap, the defect's charge goes from 0 to −1, then −2. (0/−1) lies 1.65 eV above the valence-band top and 2.84 eV below the conduction-band bottom. (−1/−2) lies 3.29 eV above the valence-band top and 1.20 eV below the conduction-band bottom.", "At a charge of −2, it has 4 Cl at 2.31 to 2.37 Å, where Al had 4 Cl at 2.16 Å. At a charge of −1, with one unpaired electron and 44% of the atoms' spin on one Cu, it has 4 Cl at 2.27 Å, where Al had 4 Cl at 2.16 Å. At a charge of 0, with two unpaired electrons and 70% of the atoms' spin on five Cu, it has 4 Cl at 2.25 Å, where Al had 4 Cl at 2.16 Å.", "Formation energy, not settled: 0.10 eV with the Fermi level in mid-gap (0.70 eV at the valence-band top and −3.35 eV at the conduction-band bottom), under the conditions of growth that favour the defect most, with chemical potentials, counted from the elements at 0 K, of −0.02 eV for Cu and −3.58 eV for Al, in equilibrium with Cl₂ gas at 1000 K and 1 bar and solid Cu₃Cl₄ from OQMD. Under the conditions that favour it least, it costs 0.23 eV more. Where the energy is below zero, the defect would form until it had moved the Fermi level.", "At a charge of 0 the defect can capture an electron from the conduction-band bottom, which frees 2.84 eV. Its luminescence isn't settled, since its levels aren't, so these numbers are only for information. The atoms then move, by 2.3 amu^½ Å in mass-weighted distance, and give 0.23 eV to phonons, so the emission peaks at 2.61 eV. Of that relaxation, 0.17 eV is the correction for the cell's size, mostly for the ions' polarisation beyond it. The motion and its forces are only those within the cell. They relax too little within the cell for the phonons' energy to be told from noise, but by a classical estimate the band is 0.26 eV wide at half its height at 300 K. As it came, that energy is 22 meV, for a Huang–Rhys factor of 10.7, which is only for information. The two states' parabolas cross 7.2 eV up, which is the classical barrier to capture without light. Any error in HSE06's gap passes into these energies.", "At a charge of −4 at least one starting structure didn't settle, or rearranged the whole cell, and is left out. Where Cu has a partly filled d or f shell, its levels are less sure, since r²SCAN misplaces such a shell. No run was made at a positive charge, since the search stops where PBEsol shows no level of the defect's own for more holes, so such a state isn't ruled out.", "These further numbers aren't settled. A state at a charge of −4 isn't counted, since the whole cell rearranged. If it is counted, then by r²SCAN's own states, at 0, −1, −2 and −4, (−2/−4) lies 0.07 eV below the conduction-band bottom."], "on_the_method": {"known_error": "This sort of defect wasn't checked systematically, but donors' levels deeper than 0.1 eV were 0.4 eV from measured ones on average, and anion vacancies' 0.6 eV; formation energies were 0.5 eV off for Schottky and Frenkel pairs, nearly all in halides, and a like calculation of neutral oxygen vacancies was 0.8 eV off."}}, "run_times": {"this_property": ["Our DFT code, r²SCAN single point (12 atoms, 36 k-points): 6 s on 4 vCPUs (Intel Xeon 6975P-C).", "Our DFT code, HSE06 single point with band energies (12 atoms, 18 k-points, bands at 1 k-point): 29 s on 16 vCPUs (AMD EPYC).", "Our DFT code, r²SCAN single point with band energies (12 atoms, 64 k-points, bands at 4 k-points): 13 s on 4 vCPUs (AMD EPYC).", "Our DFT code, r²SCAN DFPT Γ-point phonons, permittivity and Born charges with their ground state (12 atoms, 36 k-points, further k-points of its own for the field's response): 62 s on 4 vCPUs (Intel Xeon 6975P-C).", "pydefect, finite-size charge corrections, 19 runs: 2 to 4 s each on 4 vCPUs, summing to 56 s.", "Its runs, timed or not, include those on the perfect crystal, and any on an element, but not those behind its hull of competing phases."]}}